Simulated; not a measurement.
{"formula": "RhSe2", "space_group": "Pa-3", "property": "a calculation that gave no result", "of": "relaxed structure and ground state", "method": {"name": "HSE06", "program": "VASP 6.6.1", "in_general": "The crystal is relaxed with density functional theory in VASP, a plane-wave PAW code, using HSE06, a hybrid functional with a quarter of exact exchange at short range, with spin. DFT starts from a learned potential's guess (PET-MAD or PET-OMat) where that lies near the starting structure, and from the starting structure too where the guess goes far. A few collinear magnetic orders are tried wherever a moment survives, and the relaxation keeps the starting symmetry unless such an order lowers it. All this is at 0 K, for perfectly ordered crystals, without zero-point energy, spin–orbit coupling, a Hubbard U or long-range dispersion forces. VASP gives the energies, forces and stresses, and our own optimiser moves the atoms and the cell, with the stress corrected for the finite cutoff."}, "notes": ["Its times may leave out other runs that it had begun."], "structure": {"relaxed_in": null, "starting_structure": "a calculated one from the Materials Project", "before_relaxation": {"space_group": "Pa-3", "cell": {"a": 6.05}, "sites": [["Rh", "4a", 0, 0, 0], ["Se", "8c", 0.3773, 0.3773, 0.3773]]}}, "notes_on_the_results": {"notes": ["The cell is over our size limit for HSE06 in VASP, which counts its volume, electrons and k-points."]}, "run_times": {"this_calculation": ["The learned potential PET-OMat, finite-difference Hessian to precondition DFT's relaxation (12 atoms): 8 s on 4 vCPUs (AMD EPYC).", "Our DFT code, r²SCAN+U single point, 15 runs (12 atoms): from 5 s (3×3×3 k-mesh, spin-polarised, light settings) to 21 s (54 k-points, spin-polarised) on 4 vCPUs (AMD EPYC), summing to 2.9 min.", "Our DFT code, r²SCAN+U single point, 7 runs (spin-polarised): from 7 s (12 atoms, 432 k-points) to 89 s (24 atoms, 216 k-points) on 16 vCPUs, summing to 3.3 min.", "Our DFT code, r²SCAN+U search for the lowest filling of the orbitals, 2 runs (12 atoms, 3×3×3 k-mesh, spin-polarised, light settings): 6 to 10 s each on 4 vCPUs (AMD EPYC).", "Our DFT code, r²SCAN+U single point (24 atoms, 196 k-points, spin-polarised): 7.3 min on 32 vCPUs (Intel Xeon)."]}}